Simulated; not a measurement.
{"formula": "MnTiMoO6", "space_group": "P4_2nm", "property": "band gap and magnetic moments under pressure", "method": {"name": "r²SCAN+U (U = 1.7 eV on Mn, 1.4 eV on Ti and 2.7 eV on Mo), from cells of slightly less and more volume with the shape and atoms relaxed, at 0 K", "program": "dft", "known_error": "In our tests of r²SCAN on nine mostly stiff crystals without moments, the gap's dE/d ln V was on average 1.0 eV from the measured one and its dE/dP 7 meV per GPa, though a soft crystal's error per GPa can be many times that, and those tests say nothing of a magnet's slopes."}, "notes": ["The remaining notes are on the crystal's structure and ground state.", "The gap in r²SCAN+U may be too narrow, but a U on Mo or W can also open a gap in a crystal that is really a metal.", "r²SCAN+U can choose the wrong magnetic order, or give one to a crystal that really has none."], "caution": "Some of these results are doubtful; see the notes after them.", "values": {"gap_slope_with_pressure_meV_per_GPa": 20.4, "gap_slope_with_log_volume_eV": -4.42, "least_direct_gap_slope_with_log_volume_eV": -4.42, "log_moment_slope_with_log_volume": 0.39, "hydrostatic_bulk_modulus_GPa": 217}, "structure": {"cell": {"a": 4.548, "c": 9.254}, "sites": [["Mn", "2a", 0, 0, 0], ["Ti", "2a", 0, 0, 0.338], ["Mo", "2a", 0, 0, 0.667], ["O", "4c", 0.1992, 0.1992, 0.4973], ["O", "4c", 0.2013, 0.2013, 0.8267], ["O", "4c", 0.2049, 0.2049, 0.173]], "relaxed_in": "r²SCAN+U (U = 1.7 eV on Mn, 1.4 eV on Ti and 2.7 eV on Mo)", "starting_structure": "a calculated one from the Alexandria database"}, "ground_state": {"method": "r²SCAN+U", "program": "dft", "energy_above_hull_meV_per_atom": 62, "band_gap_eV": 0.69, "magnetic_order": "ferromagnetic"}, "notes_on_the_results": {"notes": ["With 2% less and more volume (steps of 0.02 in ln V), and the shape and atoms relaxed, in the same magnetic order, the pressure changes by +4.58 and −4.11 GPa, which is a bulk modulus of 217 GPa. Each 1% of volume changes a by 0.37% and c by 0.26%.", "The r²SCAN+U gap changes by +85 meV when squeezed and by −91 meV when stretched, so dE/d ln V is −4.42 eV and dE/dP is 20.4 meV per GPa.", "The gap stays direct, so the least direct gap has nearly the same slope.", "The integral of the spin density's size, which is 0.60 μB per atom, changes by −0.70% when squeezed and by +0.84% when stretched, so d ln m/d ln V is 0.39. The net moment doesn't change.", "A small strain leads to a lower energy, so the structure may be unstable, and these results are for it with its symmetry kept."]}, "run_times": {"this_property": ["r²SCAN+U relaxation in a fixed cell, 5 runs (18 atoms, 192 k-points, spin-polarised): from 14 s (1 step) to 44 s (6 steps) on 16 vCPUs (AMD EPYC), summing to 2.4 min.", "r²SCAN+U single point with band energies, 3 runs (18 atoms, 192 k-points, bands at 31 k-points, spin-polarised): 13 to 17 s each on 16 vCPUs (AMD EPYC), summing to 43 s.", "Together these used 50 vCPU-minutes."]}}